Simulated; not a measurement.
{"formula": "MnAu12Al6", "space_group": "R-3", "property": "Bader charges", "method": {"name": "r²SCAN, with Bader's analysis of the density", "program": "our DFT code", "known_error": "In our tests on over 100 crystals, our DFT code's and VASP's mean charges of an element differed by 0.01 e in the median, and by about 0.3 e at most, in perchlorates, where our DFT code's match a calculation with all the electrons."}, "notes": ["Sites are numbered by element in the order of the structure's list, and are given only where an element's atoms differ by 0.05 e or more.", "A Bader charge is not an oxidation state: in a salt it's usually smaller, and in an alloy it also counts how the atoms share the space.", "Our own script averages the atoms' charges, and gives any maximum of the density on a bond between two like atoms of a non-metal or metalloid to those atoms.", "Electrons between the atoms, as in an electride, count as an atom's unless the density has a maximum there.", "The values leave out spin–orbit coupling.", "The remaining notes are on the crystal's structure and ground state.", "r²SCAN can give a metal moments that are too large, or that the real one lacks, and can choose the wrong order."], "caution": "The crystal's structure or ground state is in some doubt; see the notes after the results.", "values": {"mean_charges_e": {"Mn": 1.06, "Au": -1.06, "Al": 1.95}, "charges_of_unlike_sites_e": {"Au1": -0.86, "Au2": -1.27}, "mean_basin_volumes_Å3": {"Mn": 11.8, "Au": 23.5, "Al": 6.8}}, "structure": {"cell": {"a": 11.863, "c": 8.22}, "sites": [["Mn", "3a", 0, 0, 0], ["Au", "18f", 0.0514, 0.2471, 0.9257], ["Au", "18f", 0.057, 0.2011, 0.2819], ["Al", "18f", 0.0663, 0.24, 0.5895]], "relaxed_in": "r²SCAN", "starting_structure": "a calculated one from the Alexandria database"}, "ground_state": {"method": "r²SCAN", "program": "our DFT code", "energy_above_hull_meV_per_atom": 49, "magnetic_order": "ferromagnetic", "kind_of_order_is_decided_in_this_method": false}, "notes_on_the_results": {"notes": ["The remaining notes are on the crystal's structure and ground state.", "The magnetic order is undecided, since the lowest states are too close to rank with confidence."]}, "run_times": {"this_property": ["Our DFT code, r²SCAN single point with Bader charges (19 atoms, 324 k-points, spin-polarised): 1.7 min on 16 vCPUs (Intel Xeon)."]}}